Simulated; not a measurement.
{"formula": "CuGaTeSe", "space_group": "Cc", "property": "point defect", "of": {"defect": "Se vacancy"}, "method": {"name": "DD-RSH-CAM supercell at one k-point, with the atoms held where r²SCAN+rVV10 left them after a search in PBEsol, and corrected for its size", "program": "VASP 6.6.1, with our DFT code for the band gap and the permittivities, and pydefect 0.10.1 for the correction", "known_error": "Seven anion vacancies' levels were 0.2 eV from measured ones on average."}, "notes": ["Charges from +2 to −2 were calculated, in a supercell of 48 atoms whose images lie 10.8 Å apart. There, at one mean-value k-point, away from Γ, VASP relaxed 13 defect structures with PBEsol, and then, with r²SCAN+rVV10, the best at each charge that the defect held. A relaxation stops, often at its first step in the second functional, once it is predicted to gain under 4 meV more in the first or 8 meV in the second, and that gain is counted. One that runs out of steps may have up to 50 meV left. The size correction (after Kumagai and Oba) uses a static permittivity of 12.4 to 13.5 by axis.", "The remaining notes are on the crystal's structure and ground state.", "r²SCAN+rVV10 puts Cu's and Ag's filled d levels too high, so such a compound's gap is typically 0.6 to 1.1 eV too narrow, and can close."], "caution": "Some of these results are doubtful; see the notes after them.", "structure": {"cell": {"a": 8.189, "b": 8.187, "c": 7.026, "beta": 125.01}, "sites": [["Cu", "4a", 0, 0.138, 0], ["Ga", "4a", 0.0242, 0.3854, 0.4995], ["Te", "4a", 0.1337, 0.1195, 0.7503], ["Se", "4a", 0.1417, 0.3725, 0.2492]], "relaxed_in": "r²SCAN+rVV10", "starting_structure": "a calculated one from the Open Quantum Materials Database"}, "values": {"host_band_gap_eV": 1.76, "stable_charges": [2, 0, -1, -2], "transition_levels": [{"charges": "+2/0", "above_valence_band_eV": 0.11, "below_conduction_band_eV": 1.65}, {"charges": "0/-1", "above_valence_band_eV": 0.93, "below_conduction_band_eV": 0.82}, {"charges": "-1/-2", "above_valence_band_eV": 1.19, "below_conduction_band_eV": 0.57}]}, "ground_state": {"method": "r²SCAN+rVV10", "program": "our DFT code", "energy_above_hull_meV_per_atom": 14, "magnetic_order": "none"}, "notes_on_the_results": {"notes": ["VASP then ran DD-RSH-CAM on five of the defect's structures and on the perfect cell, with the atoms held. Those are the states that were stable in r²SCAN or might become so, and the hybrid hasn't tested any other charge. The valence-band top is the perfect cell's highest level, moved by r²SCAN's step from its k-point to the true top, and the gap of 1.8 eV is DD-RSH-CAM's by our DFT code. These values leave out spin–orbit coupling, which narrows the ground state's gap by 0.08 eV. DD-RSH-CAM's share of exact exchange falls from 100% at short range to 9% at long range, which is the inverse of the crystal's electronic permittivity, and is half way between at 0.4 Å. In our tests DD-RSH-CAM gives Cu₂O its measured gap, but makes those of CuCl, CuBr and CuI 0.5 to 0.8 eV too wide.", "As the Fermi level rises through the gap, the defect's charge goes from +2 to 0, then −1, then −2. (+2/0) lies 0.11 eV above the valence-band top and 1.65 eV below the conduction-band bottom. It takes more than one electron at once (negative U), and there the charge +1 lies 1.10 eV higher. (0/−1) lies 0.93 eV above the valence-band top and 0.82 eV below the conduction-band bottom. (−1/−2) lies 1.19 eV above the valence-band top and 0.57 eV below the conduction-band bottom.", "Counting from the valence-band top, the study from r²SCAN+rVV10's energies, in HSE06's gap of 1.4 eV, has (0/−2) at 0.87 eV. That puts (0/−2) 0.49 eV below HSE06's conduction-band bottom.", "At a charge of +2, its 2 nearest Cu (at first 2.40 Å away) move about 0.65 Å outwards, and its 2 nearest Ga (at first 2.45 Å away) move about 0.6 Å outwards. At a charge of 0, its 2 nearest Cu (at first 2.40 Å away) move about 0.55 Å outwards, and its 2 nearest Ga (at first 2.45 Å away) move about 0.55 Å inwards. At a charge of −1, with one unpaired electron and 66% of the atoms' spin on two Ga, three Te, one Se and two Cu, its 2 nearest Cu (at first 2.40 Å away) move about 0.8 Å inwards, and its 2 nearest Ga (at first 2.45 Å away) move about 0.55 Å inwards. At a charge of −2, its 2 nearest Cu (at first 2.40 Å away) move about 0.75 Å inwards, and its 2 nearest Ga (at first 2.45 Å away) move about 0.6 Å inwards.", "That near the valence-band top, and at so high a charge, (+2/0) may not lie in the gap at all, given the error of the correction for the cell's size. Not every starting structure settled in the search for a distortion that traps an electron at a charge of +2, so a lower state at a charge of +1 may have been missed."]}, "run_times": {"this_property": ["Our DFT code, r²SCAN DFPT permittivity and Born charges with their ground state (8 atoms, 200 k-points, further k-points of its own for the field's response): 4.3 min on 16 vCPUs (AMD EPYC).", "Our DFT code, RPA@r²SCAN dielectric matrix at one q-point with its ground state (8 atoms, 4 k-points, 805 empty bands, 150 eV screening cutoff): 19 s on 16 vCPUs (AMD EPYC).", "Our DFT code, DD-RSH-CAM single point (8 atoms, 75 k-points): 70 s on 16 vCPUs (AMD EPYC).", "Our DFT code, DD-RSH-CAM's screened stand-in single point with band energies (8 atoms, 75 k-points, bands at 2 k-points): 97 s on 16 vCPUs (AMD EPYC).", "Our DFT code, r²SCAN single point, 2 runs (8 atoms): 7 s (60 k-points) and 16 s (200 k-points) on 4 vCPUs (AMD EPYC).", "Our DFT code, r²SCAN single point with band energies (8 atoms, 128 k-points, bands at 172 k-points): 19 s on 16 vCPUs (AMD EPYC).", "Our DFT code, r²SCAN single point with band energies (8 atoms, 128 k-points, bands at 5 k-points): 12 s on 4 vCPUs (AMD EPYC).", "Our DFT code, HSE06 single point with band energies (8 atoms, 75 k-points, bands at 2 k-points): 2.0 min on 16 vCPUs (AMD EPYC).", "Our DFT code, r²SCAN single point with band energies (8 atoms, 100 k-points, bands at 4 k-points): 14 s on 4 vCPUs (AMD EPYC).", "Our DFT code, r²SCAN DFPT Γ-point phonons, permittivity and Born charges with their ground state (8 atoms, 200 k-points, further k-points of its own for the field's response): 4.8 min on 16 vCPUs (AMD EPYC).", "pydefect, finite-size charge corrections, 21 runs: 2 to 3 s each on 4 vCPUs, summing to 57 s.", "Its runs, timed or not, include those on the perfect crystal, and the semilocal search for the defect's structures."]}}